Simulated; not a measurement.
{"formula": "Sc2Cr4Ge3C3", "space_group": "C2/c", "property": "relaxed structure and formation energy", "method": {"name": "r²SCAN", "program": "dft", "known_error": "On magnetic metals in our tests, it missed measured formation enthalpies by 0.08 eV per atom and volumes by 2% on average. Its competing phases and elements may have used any of our builds. Put on one zero, their energies agreed within 0.13 meV per atom in nine of ten, but about one magnetic run in fifty ended in another state."}, "notes": ["A learned potential took the relaxation's first steps, and DFT finished it. No distortion of lower symmetry was looked for, except any that an order of spins or orbitals brings, so the crystal may be unstable against one.", "The hull is built from a list of measured and predicted phases of these elements, in the same method. Most of those were relaxed by a learned potential and then loosely by DFT, which in a few left the potential's cell as it was.", "In our tests the cohesive energies of 22 transition metals missed by 0.4 eV per atom on average, and a compound carries its elements' errors in proportion.", "The states at the Fermi level are averaged over about 0.1 eV.", "A label such as Cr1 counts that element's sites, in the structure's order.", "Our list of phases has no other structure of this formula, so none was compared.", "r²SCAN puts the magnetic metals Cr, Fe and Co too low in energy beside many of their compounds, so one that has been made can seem unstable, most of all where that element is among its competing phases. In our tests, the formation energies of CoSb, Co₂P, Zr₂Co, HfCo₂, FeGe, FeSi and Cr₃Si lay about 0.1 to 0.2 eV per atom above measured ones, but those of Pt's alloys with Cr or Fe (CrPt₃, FePt, FePt₃ and Fe₃Pt) lay about as far below.", "r²SCAN can give a metal moments that are too large, or that the real one lacks, and can choose the wrong order."], "values": {"formation_energy_eV_per_atom": -0.356, "energy_above_hull_meV_per_atom": 0, "cohesive_energy_eV_per_atom": 5.06, "band_gap_eV": 0.0, "states_at_fermi_level_per_eV_per_atom": 0.29, "unenhanced_sommerfeld_coefficient_mJ_per_K2_per_mol_of_atoms": 0.67, "density_g_per_cm3": 5.95, "volume_Å3_per_atom": 12.83, "magnetic_order": "antiferromagnetic", "kind_of_order_is_decided_in_this_method": true, "net_moment_μB_per_formula_unit": 0.0, "dimensions_of_bonding": 3, "is_polar": false, "nearest_neighbours_Å": {"Cr–C": 2.01, "Sc–C": 2.25, "Cr–Ge": 2.66}, "neighbours": {"Sc": "3 C (1 at 2.25 and 2 at 2.26 Å), 3 Ge (1 at 2.86 and 2 at 2.90 Å), 8 Cr at 2.92 to 3.12 Å and 2 Sc at 3.18 and 3.62 Å [3 more Ge at 3.53 to 3.59 Å]", "Cr1 and Cr2": "3 C at 2.01 to 2.02 Å, 3 Ge at 2.66 to 2.70 Å, 5 Cr at 2.69 to 3.10 Å and 4 Sc at 2.92 to 3.12 Å", "Ge1 and Ge2": "4 Cr at 2.66 to 2.70 Å, 4 Ge at 2.74 to 2.75 Å and 2 Sc at 2.86 to 2.90 Å", "C1 and C2": "4 Cr at 2.01 to 2.02 Å and 2 Sc at 2.25 to 2.26 Å [CCr₄Sc₂ octahedron, angles 84 to 101°]"}, "lowest_mixture_of_other_formulas": [{"formula": "Sc2Cr2Ge2C", "space_group": "I4/mmm", "share_of_atoms": 0.583, "formation_energy_eV_per_atom": -0.558, "structure_is_from": "Alexandria"}, {"formula": "Cr2GeC", "space_group": "P6_3/mmc", "share_of_atoms": 0.333, "formation_energy_eV_per_atom": -0.043, "structure_is_from": "the Materials Project"}, {"formula": "C", "share_of_atoms": 0.083}], "energy_above_that_mixture_meV_per_atom": -16}, "structure": {"cell": {"a": 9.186, "b": 5.305, "c": 12.998, "beta": 103.63}, "sites": [["Sc", "8f", 0.0441, 0.0796, 0.8934], ["Cr", "8f", 0.1095, 0.4088, 0.0789], ["Cr", "8f", 0.2274, 0.4212, 0.4212], ["Ge", "4e", 0, 0.4923, 0.25], ["Ge", "8f", 0.2124, 0.1272, 0.2507], ["C", "4c", 0.25, 0.25, 0], ["C", "8f", 0.0873, 0.2615, 0.5001]], "relaxed_in": "r²SCAN", "before_relaxation": {"source": "a calculated one from the Open Quantum Materials Database", "space_group": "C2/c", "cell": {"a": 9.101, "b": 5.28, "c": 12.827, "beta": 103.97}, "sites": [["Sc", "8f", 0.0425, 0.0804, 0.8881], ["Cr", "8f", 0.1084, 0.4079, 0.0758], ["Cr", "8f", 0.2287, 0.4211, 0.4242], ["Ge", "4e", 0, 0.4702, 0.25], ["Ge", "8f", 0.223, 0.1368, 0.2501], ["C", "4c", 0.25, 0.25, 0], ["C", "8f", 0.0868, 0.2603, 0.5]]}}, "notes_on_the_results": {"notes": ["Through its 3 C, Sc shares edges with 1 Sc and 2 Cr, and corners with 1 Sc (Sc–C–Sc 180°) and 8 Cr. Through its 3 C, each Cr shares edges with 1 Sc and 2 Cr, and corners with 4 Sc and 5 Cr (Cr–C–Cr 96 to 180°). That count leaves out Ge.", "The formation energy is relative to hcp Sc (ferromagnetic in r²SCAN, unlike the real metal; the moments lower that metal by about 40 meV per Sc atom), antiferromagnetic bcc Cr, diamond Ge and graphite."]}, "run_times": {"relaxation_and_ground_state": ["The learned potential PET-OMat, first guess at the structure, which DFT may not use (24 atoms): 10 s on 4 vCPUs (Intel Xeon).", "r²SCAN single point (24 atoms, 36 k-points, spin-polarised): 62 s on 4 vCPUs (Intel Xeon).", "r²SCAN single point, 64 runs: from 8 s (24 atoms, 120 k-points, light settings) to 4.9 min (24 atoms, 120 k-points, spin-polarised, light settings) on 16 vCPUs, summing to 66 min.", "r²SCAN relaxation, 6 runs (spin-polarised): from 58 s (24 atoms, 144 k-points, 7 steps) to 91 s (24 atoms, 144 k-points, 6 steps) on 16 vCPUs, summing to 7.1 min.", "r²SCAN single point with band energies (24 atoms, 288 k-points, bands at 234 k-points, spin-polarised): 3.1 min on 16 vCPUs (Intel Xeon).", "Together these used 20 vCPU-hours."]}}